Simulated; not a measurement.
{"formula": "TiPd6Ag", "space_group": "P4/mmm", "property": "relaxed structure and formation energy", "method": {"name": "r²SCAN", "program": "dft", "known_error": "On alloys and other crystals with few anions or none in our tests, it missed measured formation enthalpies by 0.05 eV per atom and volumes by 1.5% on average. Its competing phases and elements may have used any of our builds. Put on one zero, their energies agreed within 0.13 meV per atom in nine of ten, but about one magnetic run in fifty ended in another state."}, "notes": ["A learned potential took the relaxation's first steps, and DFT finished it. No distortion of lower symmetry was looked for, except any that an order of spins or orbitals brings, so the crystal may be unstable against one.", "The hull is built from a list of measured and predicted phases of these elements, in the same method. Most of those were relaxed by a learned potential and then loosely by DFT, which in a few left the potential's cell as it was.", "In our tests the cohesive energies of 22 transition metals missed by 0.4 eV per atom on average, and a compound carries its elements' errors in proportion.", "The states at the Fermi level are averaged over about 0.1 eV.", "A label such as Pd1 counts that element's sites, in the structure's order.", "The formation energy is relative to ω-Ti (lower in r²SCAN than its usual form), fcc Pd (ferromagnetic in r²SCAN, unlike the real metal; the moments lower that metal by about 10 meV per Pd atom) and fcc Ag.", "Our list of phases has no other structure of this formula, so none was compared."], "values": {"formation_energy_eV_per_atom": -0.37, "energy_above_hull_meV_per_atom": 18, "cohesive_energy_eV_per_atom": 4.39, "band_gap_eV": 0.0, "states_at_fermi_level_per_eV_per_atom": 0.83, "unenhanced_sommerfeld_coefficient_mJ_per_K2_per_mol_of_atoms": 1.96, "density_g_per_cm3": 10.9, "volume_Å3_per_atom": 15.13, "magnetic_order": "none", "dimensions_of_bonding": 3, "is_polar": false, "nearest_neighbours_Å": {"Pd–Pd": 2.72, "Ti–Pd": 2.72, "Pd–Ag": 2.77}, "neighbours": {"Ti": "12 Pd (8 at 2.72 and 4 at 2.77 Å) [cuboctahedron]", "Pd1": "8 Pd at 2.72 Å and 4 Ti at 2.77 Å [cuboctahedron]", "Pd2": "4 Ag at 2.77 Å and 8 Pd at 2.84 Å [cuboctahedron]", "Pd3": "2 Ti at 2.72 Å, 8 Pd (2 at 2.72, 4 at 2.77 and 2 at 2.84 Å) and 2 Ag at 2.84 Å [cuboctahedron]", "Ag": "12 Pd (4 at 2.77 and 8 at 2.84 Å) [cuboctahedron]"}, "shortest_distances_of_other_pairs_Å": {"Ti–Ti": 3.92, "Ag–Ag": 3.92, "Ti–Ag": 3.93}, "lowest_mixture_of_other_formulas": [{"formula": "TiPd5", "space_group": "Cmmm", "share_of_atoms": 0.583, "formation_energy_eV_per_atom": -0.491, "structure_is_by_analogy": true}, {"formula": "TiPd8", "space_group": "I4/mmm", "share_of_atoms": 0.25, "formation_energy_eV_per_atom": -0.357, "structure_is_by_analogy": true}, {"formula": "PdAg3", "space_group": "P4/mmm", "share_of_atoms": 0.167, "formation_energy_eV_per_atom": -0.075, "structure_is_by_analogy": true}], "energy_above_that_mixture_meV_per_atom": 18}, "structure": {"cell": {"a": 3.924, "c": 7.861}, "sites": [["Ti", "1a", 0, 0, 0], ["Pd", "1c", 0.5, 0.5, 0], ["Pd", "1d", 0.5, 0.5, 0.5], ["Pd", "4i", 0, 0.5, 0.2391], ["Ag", "1b", 0, 0, 0.5]], "relaxed_in": "r²SCAN", "before_relaxation": {"source": "a calculated one from the Alexandria database", "space_group": "P4/mmm", "cell": {"a": 3.955, "c": 7.967}, "sites": [["Ti", "1a", 0, 0, 0], ["Pd", "1c", 0.5, 0.5, 0], ["Pd", "1d", 0.5, 0.5, 0.5], ["Pd", "4i", 0, 0.5, 0.2386], ["Ag", "1b", 0, 0, 0.5]]}}, "notes_on_the_results": {"notes": ["No lower state came from starting with parallel or opposed spins."]}, "run_times": {"relaxation_and_ground_state": ["The learned potential PET-MAD, first guess at the structure, which DFT may not use (8 atoms): 11 s on 4 vCPUs (AMD EPYC).", "r²SCAN single point, 11 runs (8 atoms): from 9 s (294 k-points, light settings) to 20 s (294 k-points, spin-polarised, light settings) on 4 vCPUs (AMD EPYC), summing to 2.6 min.", "r²SCAN relaxation (8 atoms, 294 k-points, 6 steps): 17 s on 4 vCPUs (AMD EPYC).", "r²SCAN relaxation (8 atoms, 810 k-points, 5 steps): 13 s on 16 vCPUs (AMD EPYC).", "r²SCAN single point with band energies (8 atoms, 384 k-points, bands at 186 k-points): 22 s on 4 vCPUs (AMD EPYC).", "Together these used 17 vCPU-minutes."]}}